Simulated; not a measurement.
{"formula": "HfFe2Si2", "space_group": "I4/mmm", "property": "plasma frequency and Fermi velocity", "method": {"name": "r²SCAN", "program": "The DFT code and BoltzTraP2 26.3.1", "known_error": "In our tests on 28 metals, its plasma frequencies missed the measured ones by 13% in the median and were mostly too high, most of all in the magnets Fe and FeSn, at 1.7 and 2.6 times the measured."}, "notes": ["BoltzTraP2 interpolated the bands from 910 irreducible k-points. The sums over the Fermi surface are at 300 K, without spin–orbit coupling. The plasma frequency is Drude's, unscreened. All electrons are taken to have one mean free path λ, which isn't calculated. Correlations that make electrons heavier are left out.", "These are the figures of the magnetic order that is given, and can change much with that order.", "The remaining notes are on the crystal's structure and ground state.", "r²SCAN puts the magnetic metals Cr, Fe and Co too low in energy beside many of their compounds, so one that has been made can seem unstable, most of all where that element is among its competing phases.", "r²SCAN can give a metal moments that are too large, or that the real one lacks, and can choose the wrong order."], "caution": "The crystal's structure or ground state is in some doubt; see the notes after the results.", "structure": {"cell": {"a": 3.646, "c": 10.54}, "sites": [["Hf", "2a", 0, 0, 0], ["Fe", "4d", 0, 0.5, 0.25], ["Si", "4e", 0, 0, 0.3919]], "relaxed_in": "r²SCAN", "starting_structure": "a calculated one from the Open Quantum Materials Database"}, "values": {"plasma_frequency_eV": 2.89, "rms_fermi_velocity_1e5_m_per_s": 4.15, "resistivity_times_mean_free_path_1e-16_ohm_m2": 26.1, "lowest_plasma_frequency_eV": 2.84, "highest_plasma_frequency_eV": 2.92, "resistivity_times_mean_free_path_along_best_axis_1e-16_ohm_m2": 24.9, "resistivity_times_mean_free_path_along_worst_axis_1e-16_ohm_m2": 28.9}, "ground_state": {"method": "r²SCAN", "program": "dft", "energy_above_hull_meV_per_atom": 40, "magnetic_order": "antiferromagnetic"}, "notes_on_the_results": {"notes": ["The plasma frequency is 2.92 eV in the ab plane and 2.84 along c, with a root mean square of 2.89. On their own k-mesh, these sums have 0.26 states per eV and atom at the Fermi level.", "The resistivity times λ is 24.9 × 10⁻¹⁶ Ω m² in the ab plane and 28.9 along c, with a harmonic mean of 26.1.", "The remaining notes are on the crystal's structure and ground state.", "The crystal's relaxation moved far from the starting structure.", "The crystal lies 40 meV per atom above another structure of this formula, one from the Materials Project in space group Pbcm."]}, "run_times": {"this_property": ["r²SCAN single point with band energies, 8 runs (10 atoms, 600 k-points, spin-polarised): from 14 s (bands at 164 k-points) to 58 s (bands at 455 k-points) on 16 vCPUs, summing to 3.7 min.", "BoltzTraP2, band interpolation and Boltzmann transport, 4 runs (10 atoms): from 5 s (10 bands, 60 irreducible k-points) to 11 s (12 bands, 910 irreducible k-points) on 4 vCPUs (AMD EPYC), summing to 29 s.", "Together these used 61 vCPU-minutes."]}}